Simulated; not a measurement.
{"material": "amorphous SiO₂/largely crystalline HfO₂ with an oxide layer of 75% Y and 25% P", "family": "dipole layers between amorphous silica and largely crystalline hafnia", "design": {"dopant": "P", "codopant": "Y", "share": 75}, "added_cations_1e14_per_cm2": {"P": 1.81, "Y": 5.44}, "method": "Learned potentials made this structure. NEP89 quenched the two films, and PET-MAD relaxed them, and then, with every mass set to 25 u, melted the middle of the stack at 5000 K, held it at 3200 K for 4.5 ps, cooled it to 1400 K in 9 ps and then to 100 K, and relaxed it. r²SCAN at 500 eV (PAW, Γ point, dipole correction) then relaxed it for up to 12 steps, towards 0.12 eV/Å. Atoms tagged 0 stayed where the potentials put them, and those tagged 2 moved as one body. The undoped stacks' and crystalline oxides' values were calculated beforehand in the DFT code, with the same PAW files. A threshold shift is the vacuum step of a blank, which is the same stack with a layer of HfO₂, less this stack's. In trials with P alone, no chain of bonds joined the silica to the hafnia in 3 of 16 cells. The shift of such a cell is that of two separate faces with the oxide between them, and not of a bonded gate stack.", "check_against_measurements": "This method missed its check: for six elements, differences between mean shifts were 0.32 V off, where 0.25 was allowed and predicting no change gives 0.44. That supports a large change's direction, and not its size. The other quantities are unchecked. No measured shift was compared for P. Measured with Y alone, in other stacks: −0.14 V for 0.1 nm of its oxide, and −0.22 V for 0.7 nm (Zheng et al., IEEE Transactions on Electron Devices, 2022).", "limits": "There is no silicon channel, gate metal or fixed charge, and the layer was put at the interface by hand. The potentials have no explicit long-range electrostatics. PET-MAD's energies favour large dipoles more than r²SCAN's do, so it probably exaggerates differences between layers. The slab's free faces can set its gap. The melt's height is fixed by an assumed volume for each oxide, which the added thickness mostly repeats.", "note": "This is one small glass. Its step scatters from glass to glass by 0.6 to 1.2 V, depending on the layer, so only the mean of many is a prediction. A state's shares are as the DFT code divides it among the atoms, and another division would give other shares.", "zero_of_the_shifts": "The blank only adds HfO₂ to HfO₂, which should shift nothing, yet its vacuum step lies 0.26 ± 0.05 V from that of the stack with no layer, for an unknown cause. So the zero of these shifts is unsure by about that much, and those from the blank were mostly more negative than the measured ones.", "threshold_shift_of_all_cells_V": {"mean": -0.339, "standard_error": 0.076, "cells": 128, "mean_from_the_stack_with_no_layer": -0.074}, "r2SCAN": {"vacuum_step_hafnia_less_silica_eV": -1.034, "slab_gap_eV": 4.154, "highest_filled_state_shares": {"O": 0.96, "Si": 0.0, "Hf": 0.04, "P": 0.0, "Y": 0.0}, "lowest_empty_state_shares": {"O": 0.39, "Si": 0.0, "Hf": 0.6, "P": 0.0, "Y": 0.01}, "threshold_shift_V": -0.428, "largest_force_left_eV_per_angstrom": 0.104, "dopants": {"P": {"effective_coordination_number": 3.93, "oxygen_bond_angstrom": 1.54, "share_of_its_oxygens_on_Si": 0.25, "share_of_its_oxygens_on_Hf": 0.62}, "Y": {"effective_coordination_number": 5.19, "oxygen_bond_angstrom": 2.258, "share_of_its_oxygens_on_Si": 0.44, "share_of_its_oxygens_on_Hf": 0.67}}, "Si_O_Si_bridges": 41, "oxygens_on_one_Si": 14, "O_O_bonds": 0}, "structure_from_the_learned_potentials": {"cell_angstrom": [10.5, 10.5, 30.0], "elements": "O Si O O O O O O O O O O O Si Si Si O O Si Si O O O O Si Si O Si Si O Si O Si O O O O Si O Si Si O O O Si O O O O O Si O O O O O O O Si O Si O Si O O Si Si Si Si O O O Hf O O Hf Hf O O O O O O O O O O O O Hf O O O Hf O Hf O O O O O O Hf O Hf O O Hf Hf Hf O O Hf O O O Hf Hf O O O O Hf O Hf Hf O Hf O Hf O Hf O O Hf Hf O O O Hf O O O Hf P O Y P O O O O Y O O O O O O Y Y O Y O Y O", "tags": "0110011100010000110011011111000110010011100000101001011000011110001100111112112222211121222111121121222111221121222211221121212211222112221112121111111111111111111111", "positions_angstrom": [[9.02, 7.674, 6.327], [5.616, 6.645, 14.421], [3.504, 7.841, 11.095], [6.569, 7.898, 8.937], [5.704, 0.952, 7.979], [7.623, 2.731, 14.385], [7.891, 9.435, 13.331], [2.676, 1.65, 10.06], [7.184, 9.766, 6.39], [5.627, 4.313, 5.761], [6.888, 3.154, 7.646], [1.701, 4.07, 10.761], [9.786, 10.264, 6.287], [10.114, 6.482, 6.665], [3.222, 9.884, 6.608], [6.782, 3.162, 6.018], [9.047, 9.022, 15.758], [0.094, 9.376, 13.648], [4.653, 4.762, 7.027], [9.652, 3.538, 6.302], [5.691, 5.538, 10.57], [0.032, 5.199, 12.658], [3.261, 10.345, 8.16], [5.904, 2.818, 9.988], [1.568, 8.851, 14.214], [2.173, 7.806, 10.098], [1.803, 9.42, 9.997], [9.172, 8.719, 14.126], [9.175, 4.836, 8.924], [6.327, 1.685, 5.527], [5.993, 0.391, 6.455], [5.335, 9.412, 12.323], [1.518, 2.626, 13.92], [0.166, 2.249, 6.16], [3.303, 5.57, 6.602], [6.69, 6.218, 13.355], [5.41, 5.811, 7.993], [2.508, 6.942, 7.02], [2.266, 4.108, 14.043], [5.509, 3.978, 11.051], [7.855, 8.695, 9.722], [2.224, 7.022, 8.612], [3.272, 8.268, 6.527], [9.987, 6.098, 8.257], [8.67, 9.215, 6.818], [1.891, 0.118, 5.986], [8.479, 7.623, 10.732], [4.352, 3.371, 7.864], [6.607, 1.17, 12.648], [10.084, 5.055, 5.855], [0.534, 0.724, 6.69], [9.764, 4.72, 10.416], [1.067, 7.062, 6.308], [2.035, 2.032, 12.495], [1.58, 7.278, 14.4], [8.748, 9.251, 8.439], [8.274, 3.358, 5.446], [9.363, 3.619, 7.885], [5.638, 2.512, 8.452], [4.036, 3.543, 11.511], [6.823, 10.055, 12.249], [2.765, 9.345, 13.198], [0.659, 5.224, 11.185], [4.597, 10.316, 5.887], [0.81, 0.624, 8.319], [6.348, 6.304, 9.193], [2.612, 2.816, 11.212], [3.991, 8.49, 12.536], [2.168, 0.381, 9.209], [7.698, 5.417, 9.188], [4.407, 7.405, 13.658], [1.14, 6.745, 10.838], [9.076, 1.834, 20.533], [9.467, 5.832, 19.381], [7.121, 8.669, 20.85], [2.011, 0.842, 24.121], [1.991, 9.439, 20.36], [0.072, 0.644, 17.056], [3.76, 7.24, 24.553], [3.76, 10.047, 24.494], [7.259, 10.049, 24.501], [7.262, 1.991, 24.552], [3.76, 4.798, 24.499], [7.562, 3.282, 20.949], [9.049, 8.676, 18.468], [5.158, 5.505, 19.446], [9.0, 4.844, 22.545], [1.77, 9.5, 18.426], [9.009, 7.566, 22.738], [9.009, 0.844, 24.124], [5.509, 10.092, 22.54], [4.359, 1.596, 16.435], [0.259, 8.383, 20.854], [5.534, 0.524, 20.373], [5.322, 2.369, 19.422], [2.01, 6.092, 24.126], [7.467, 0.744, 20.311], [5.609, 10.479, 18.443], [8.999, 10.093, 22.54], [4.666, 3.918, 17.279], [7.258, 4.8, 24.507], [5.509, 4.844, 22.544], [5.511, 0.843, 24.125], [7.457, 0.954, 16.736], [3.912, 3.978, 19.198], [3.862, 8.453, 20.784], [3.76, 1.988, 24.551], [0.261, 3.429, 23.026], [5.62, 5.994, 17.241], [8.945, 7.648, 20.234], [2.008, 4.84, 22.543], [10.13, 4.147, 16.454], [3.762, 8.678, 23.023], [2.011, 2.314, 22.734], [5.51, 7.565, 22.74], [2.008, 10.089, 22.538], [0.14, 9.162, 17.166], [5.641, 7.308, 20.37], [0.258, 10.048, 24.491], [0.261, 7.24, 24.551], [3.316, 0.558, 20.352], [7.105, 4.736, 17.691], [0.261, 8.677, 23.022], [7.374, 6.266, 20.701], [7.26, 3.434, 23.028], [7.787, 4.662, 19.552], [7.262, 7.242, 24.554], [3.761, 3.429, 23.025], [0.471, 0.624, 20.387], [3.818, 3.548, 15.395], [0.262, 1.989, 24.55], [9.009, 6.094, 24.129], [5.513, 2.316, 22.74], [6.219, 7.613, 18.454], [5.905, 1.85, 17.537], [5.511, 6.093, 24.129], [9.01, 2.317, 22.737], [0.259, 4.798, 24.497], [10.462, 2.538, 14.147], [1.89, 2.042, 20.558], [3.461, 3.344, 20.97], [2.01, 7.563, 22.736], [2.318, 5.051, 16.403], [7.26, 8.683, 23.026], [6.509, 2.534, 13.414], [9.223, 7.122, 13.958], [0.561, 5.501, 14.783], [2.381, 6.216, 17.435], [6.592, 3.657, 12.277], [0.265, 3.232, 20.876], [5.126, 2.697, 14.052], [2.348, 5.454, 18.825], [8.424, 6.084, 12.216], [2.169, 2.696, 18.642], [6.213, 7.437, 15.785], [4.984, 5.348, 15.247], [9.046, 2.972, 18.867], [1.064, 7.001, 17.304], [2.308, 2.016, 15.219], [2.362, 0.781, 17.009], [9.281, 2.21, 15.936], [7.336, 9.935, 10.701], [0.317, 4.298, 18.441], [3.695, 6.958, 17.363], [7.186, 9.187, 17.187], [1.69, 9.522, 15.719]]}, "structure_after_r2SCAN": {"cell_angstrom": [10.5, 10.5, 30.0], "elements": "O Si O O O O O O O O O O O Si Si Si O O Si Si O O O O Si Si O Si Si O Si O Si O O O O Si O Si Si O O O Si O O O O O Si O O O O O O O Si O Si O Si O O Si Si Si Si O O O Hf O O Hf Hf O O O O O O O O O O O O Hf O O O Hf O Hf O O O O O O Hf O Hf O O Hf Hf Hf O O Hf O O O Hf Hf O O O O Hf O Hf Hf O Hf O Hf O Hf O O Hf Hf O O O Hf O O O Hf P O Y P O O O O Y O O O O O O Y Y O Y O Y O", "tags": "0110011100010000110011011111000110010011100000101001011000011110001100111112112222211121222111121121222111221121222211221121212211222112221112121111111111111111111111", "positions_angstrom": [[9.02, 7.674, 6.327], [5.59, 6.782, 14.256], [3.522, 7.87, 11.014], [6.569, 7.898, 8.937], [5.704, 0.952, 7.979], [7.57, 2.849, 14.357], [7.802, 9.473, 13.224], [2.687, 1.679, 10.01], [7.184, 9.766, 6.39], [5.627, 4.313, 5.761], [6.888, 3.154, 7.646], [1.721, 4.141, 10.657], [9.786, 10.264, 6.287], [10.114, 6.482, 6.665], [3.222, 9.884, 6.608], [6.782, 3.162, 6.018], [9.032, 9.146, 15.586], [0.015, 9.448, 13.426], [4.653, 4.762, 7.027], [9.652, 3.538, 6.302], [5.66, 5.554, 10.535], [0.023, 5.235, 12.601], [3.261, 10.345, 8.16], [5.905, 2.822, 9.984], [1.501, 8.98, 14.005], [2.164, 7.826, 10.072], [1.789, 9.436, 9.988], [9.12, 8.793, 13.97], [9.175, 4.836, 8.924], [6.327, 1.685, 5.527], [5.993, 0.391, 6.455], [5.262, 9.584, 12.183], [1.432, 2.755, 13.807], [0.166, 2.249, 6.16], [3.303, 5.57, 6.602], [6.621, 6.358, 13.151], [5.41, 5.811, 7.993], [2.508, 6.942, 7.02], [2.207, 4.222, 13.885], [5.492, 4.003, 11.014], [7.838, 8.719, 9.706], [2.224, 7.022, 8.612], [3.272, 8.268, 6.527], [9.987, 6.098, 8.257], [8.67, 9.215, 6.818], [1.891, 0.118, 5.986], [8.481, 7.665, 10.714], [4.352, 3.371, 7.864], [6.641, 1.258, 12.589], [10.084, 5.055, 5.855], [0.534, 0.724, 6.69], [9.768, 4.718, 10.402], [1.067, 7.062, 6.308], [1.941, 2.113, 12.398], [1.556, 7.41, 14.194], [8.748, 9.251, 8.439], [8.274, 3.358, 5.446], [9.363, 3.619, 7.885], [5.638, 2.512, 8.452], [4.02, 3.565, 11.466], [6.778, 10.15, 12.15], [2.694, 9.486, 12.993], [0.666, 5.262, 11.141], [4.597, 10.316, 5.887], [0.81, 0.624, 8.319], [6.348, 6.304, 9.193], [2.589, 2.864, 11.138], [3.953, 8.626, 12.415], [2.168, 0.381, 9.209], [7.698, 5.417, 9.188], [4.378, 7.605, 13.584], [1.122, 6.791, 10.817], [9.069, 1.943, 20.293], [9.494, 5.968, 19.188], [7.121, 8.798, 20.614], [1.991, 1.014, 23.863], [1.982, 9.552, 20.12], [0.055, 0.779, 16.923], [3.74, 7.412, 24.295], [3.74, 10.219, 24.236], [7.239, 10.221, 24.243], [7.242, 2.163, 24.294], [3.741, 4.97, 24.241], [7.56, 3.416, 20.699], [9.015, 8.788, 18.268], [5.038, 5.708, 19.206], [8.98, 5.016, 22.287], [1.778, 9.592, 18.194], [8.989, 7.738, 22.48], [8.99, 1.016, 23.866], [5.489, 10.264, 22.282], [4.315, 1.722, 16.261], [0.242, 8.533, 20.612], [5.506, 0.711, 20.155], [5.316, 2.544, 19.211], [1.991, 6.264, 23.868], [7.445, 0.886, 20.064], [5.56, 10.635, 18.244], [8.979, 10.265, 22.282], [4.65, 4.056, 17.074], [7.238, 4.972, 24.249], [5.489, 5.016, 22.286], [5.492, 1.015, 23.867], [7.448, 1.077, 16.603], [3.875, 4.13, 18.965], [3.834, 8.601, 20.552], [3.74, 2.16, 24.293], [0.241, 3.601, 22.768], [5.582, 6.142, 17.047], [8.929, 7.764, 20.028], [1.988, 5.012, 22.285], [10.113, 4.323, 16.321], [3.742, 8.85, 22.765], [1.991, 2.486, 22.476], [5.491, 7.737, 22.482], [1.988, 10.261, 22.28], [0.103, 9.3, 16.986], [5.61, 7.452, 20.137], [0.238, 10.22, 24.233], [0.241, 7.412, 24.293], [3.286, 0.693, 20.084], [7.067, 4.889, 17.495], [0.241, 8.849, 22.764], [7.335, 6.384, 20.412], [7.24, 3.606, 22.77], [7.829, 4.784, 19.311], [7.242, 7.414, 24.296], [3.741, 3.601, 22.767], [0.445, 0.77, 20.141], [3.766, 3.677, 15.224], [0.242, 2.161, 24.292], [8.989, 6.266, 23.871], [5.493, 2.488, 22.482], [6.156, 7.783, 18.234], [5.871, 1.982, 17.339], [5.492, 6.265, 23.872], [8.991, 2.489, 22.48], [0.239, 4.97, 24.239], [10.383, 2.65, 14.054], [1.875, 2.173, 20.33], [3.445, 3.48, 20.73], [1.99, 7.735, 22.478], [2.306, 5.181, 16.215], [7.24, 8.855, 22.768], [6.499, 2.616, 13.352], [9.186, 7.189, 13.863], [0.515, 5.663, 14.69], [2.351, 6.373, 17.212], [6.606, 3.734, 12.218], [0.247, 3.382, 20.617], [5.093, 2.766, 13.925], [2.318, 5.644, 18.614], [8.412, 6.093, 12.142], [2.156, 2.853, 18.422], [6.224, 7.552, 15.6], [4.957, 5.475, 15.052], [9.042, 3.068, 18.606], [1.028, 7.14, 17.044], [2.246, 2.16, 15.096], [2.35, 0.88, 16.839], [9.255, 2.367, 15.894], [7.313, 9.996, 10.619], [0.341, 4.436, 18.285], [3.653, 7.126, 17.101], [7.162, 9.329, 17.005], [1.607, 9.674, 15.495]]}, "run_times": ["melt and quench of 2 cells with the learned potential PET-MAD, 64 runs (166 atoms): 2,109 to 5,119 s each on 4 vCPUs (AMD EPYC, Intel Xeon).", "r²SCAN relaxation, 128 runs (166 atoms): 110 to 1,414 s each on 16 vCPUs (AMD EPYC, Intel Xeon).", "HSE06 single point, 4 runs (166 atoms): 738 to 1,141 s each on 16 vCPUs (Intel Xeon)."]}